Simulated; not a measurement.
{"formula": "La2CuSbS6", "space_group": "P2_1/c", "property": "surface energy and work function", "of": {"face": "(1 1 -1)", "termination": "half a plane of S, with La at 0.31 Å beneath it as cut"}, "method": {"name": "r²SCAN on a slab", "program": "dft", "known_error": "In our r²SCAN tests, work functions were 0.2 eV too low on average and up to 0.7 (37 faces of 16 crystals), and five elements' mean surface energies within 21% of measurement; compounds' are untested."}, "notes": ["The surface stress is rough: in our test on one face of a metal, it went from 0.8 to 1.9 N/m with the mesh and the thickness.", "The cut leaves half of one plane on each side, and a face that ends in a whole plane can have very different values.", "The cut breaks 13.2 La–S (2.93 to 3.24 Å) and 4.4 Sb–S (2.53 to 2.60 Å) bonds per nm², for the two new faces together.", "The slab is bare and stoichiometric. A learned potential (PET-OMat) chose its cut and starting positions, from which r²SCAN relaxed it. A reconstruction may have been missed, and no other thickness was tried.", "The values leave out spin–orbit coupling.", "The remaining notes are on the crystal's structure and ground state.", "r²SCAN puts Cu's and Ag's filled d levels too high, so such a compound's gap is typically 0.6 to 1.1 eV too narrow, and can close."], "caution": "Some of these results are doubtful; see the notes after them.", "values": {"surface_energy_J_per_m2": 0.54, "work_function_eV": 5.52, "tensile_surface_stress_averaged_over_directions_N_per_m": 0.1, "outer_atoms_move_out_from_slab_middle_A": {"S": {"least": -0.18, "greatest": 0.73}}}, "structure": {"cell": {"a": 6.542, "b": 7.243, "c": 11.32, "beta": 124.36}, "sites": [["La", "4e", 0.2125, 0.1018, 0.7492], ["Cu", "2a", 0, 0, 0], ["Sb", "2d", 0.5, 0, 0.5], ["S", "4e", 0.1289, 0.1841, 0.4486], ["S", "4e", 0.266, 0.6886, 0.4513], ["S", "4e", 0.3517, 0.0208, 0.241]], "relaxed_in": "r²SCAN", "starting_structure": "a calculated one from the Alexandria database", "slab": {"atoms": 60, "thickness_A": 14.6, "surface_cell": {"a": 9.35, "b": 9.76, "gamma": 89.4}}}, "ground_state": {"method": "r²SCAN", "program": "dft", "energy_above_hull_meV_per_atom": 74, "magnetic_order": "none"}, "notes_on_the_results": {"notes": ["Relaxing forms new S–S bonds of 2.07 Å.", "It moves S atoms by up to 2.3 Å, so the values are of a face that has rearranged, and may no longer end as it was cut.", "Another cut of this face gives 0.46 J/m², as the mean of its two sides."]}, "run_times": {"this_property": ["The learned potential PET-OMat, first guess at the structure, which DFT may not use (20 atoms): 14 s on 4 vCPUs (AMD EPYC).", "The learned potential PET-OMat, screening and relaxations of candidate slabs, 3 runs (at most 112 atoms): from 1.8 min (1 face) to 6.7 min (15 faces) on 16 vCPUs (Intel Xeon), summing to 10 min.", "r²SCAN relaxation in a fixed cell, 5 runs (cell with vacuum): from 2.1 min (40 atoms, 30 k-points, 6 steps) to 4.8 min (60 atoms, 16 k-points, 7 steps) on 16 vCPUs (Intel Xeon), summing to 18 min.", "r²SCAN single point, 8 runs: from 40 s (20 atoms, 486 k-points) to 3.5 min (40 atoms, 72 k-points, cell with vacuum) on 16 vCPUs (Intel Xeon), summing to 17 min.", "r²SCAN single point with band energies, 2 runs (cell with vacuum): 1.8 min (40 atoms, 54 k-points, bands at 17 k-points) and 4.7 min (60 atoms, 36 k-points, bands at 14 k-points) on 16 vCPUs (Intel Xeon).", "Together these used 14 vCPU-hours.", "These runs were for 5 cuts of its faces together."]}}